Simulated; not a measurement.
{"formula": "RbLiTiS3", "space_group": "C2/c", "property": "effective masses", "method": {"name": "r²SCAN without spin–orbit coupling or phonons, as the bare bands' conductivity masses, averaged over each edge's carriers at 300 K", "program": "The DFT code and BoltzTraP2 26.3.1", "known_error": "In our tests against HSE06 with spin–orbit coupling, r²SCAN's mean masses were 8% off for the electrons of 12 semiconductors and 13% off for the holes of nine, which were mostly too light."}, "notes": ["A carrier's mass is the harmonic mean over directions.", "The distance to the next band is the least at one k-point, among the states within 0.1 eV of the edge.", "The remaining notes are on the crystal's structure and ground state.", "The gap in r²SCAN is typically 20 to 30% too narrow, by our tests."], "structure": {"cell": {"a": 6.79, "b": 12.467, "c": 6.598, "beta": 97.5}, "sites": [["Rb", "4e", 0, 0.2412, 0.25], ["Li", "4e", 0, 0.9303, 0.25], ["Ti", "4e", 0, 0.556, 0.25], ["S", "4e", 0, 0.7323, 0.25], ["S", "8f", 0.2361, 0.4785, 0.5054]], "relaxed_in": "r²SCAN", "starting_structure": "a calculated one, made by putting other elements into a structure from the Materials Project or the Crystallography Open Database and relaxing it with the learned potential PET-OMat"}, "values": {"electron_mass_mₑ": 1.1, "electron_masses_by_direction_mₑ": {"at 20° from [101]": 0.55, "at 18° from [10−1]": 1.1, "along b": 38}, "electron_density_of_states_mass_mₑ": 2.0, "effective_density_of_conduction_states_at_300_K_per_cm3": 7e+19, "conduction_bottom_at": "Γ", "distance_to_the_next_conduction_band_eV": 0.57, "hole_mass_mₑ": 0.95, "hole_masses_by_direction_mₑ": {"at 18° from [101]": 0.46, "at 16° from [10−1]": 1.1, "along b": 17}, "hole_density_of_states_mass_mₑ": 1.7, "effective_density_of_valence_states_at_300_K_per_cm3": 5.7e+19, "valence_top_at": "Γ", "distance_to_the_next_valence_band_eV": 0.1}, "ground_state": {"method": "r²SCAN", "program": "dft", "energy_above_hull_meV_per_atom": 0, "magnetic_order": "none"}, "run_times": {"this_property": ["r²SCAN single point with band energies, 6 runs (12 atoms, 36 k-points): from 6 s (bands at 64 k-points) to 13 s (bands at 320 k-points) on 16 vCPUs (AMD EPYC), summing to 56 s.", "BoltzTraP2, band interpolation and Boltzmann transport (12 atoms, 5 bands, 639 irreducible k-points): 25 s on 4 vCPUs (AMD EPYC).", "Together these used 17 vCPU-minutes."]}}